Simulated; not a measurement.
{"formula": "Pt2Bi3Sb", "space_group": "P2_1", "property": "electric field gradients and quadrupole couplings", "method": {"name": "r²SCAN+rVV10", "program": "dft", "known_error": "These runs use's own PAW data, which differ from the ground state's."}, "notes": ["Spin–orbit coupling is left out, which can move the gradients at and beside Pt, Bi and Sb. In our tests it moved some heavy elements' by next to nothing, and Bi's in Bi₂Se₃ by over half."], "caution": "Some of these results are doubtful; see the notes after them.", "structure": {"cell": {"a": 6.67, "b": 6.674, "c": 6.672, "beta": 91.26}, "sites": [["Pt", "2a", 0.2386, 0, 0.5001], ["Pt", "2a", 0.248, 0.4897, 0.9895], ["Bi", "2a", 0.118, 0.8646, 0.8708], ["Bi", "2a", 0.3745, 0.6221, 0.3716], ["Bi", "2a", 0.3797, 0.1218, 0.1308], ["Sb", "2a", 0.1245, 0.3664, 0.6242]], "relaxed_in": "r²SCAN+rVV10", "starting_structure": "a calculated one from the Materials Project"}, "values": {"sites": {"Pt1": {"Vzz_1e21_V_per_m2": -4.25, "asymmetry": 0.34}, "Pt2": {"Vzz_1e21_V_per_m2": -4.05, "asymmetry": 0.18}, "Bi1": {"Vzz_1e21_V_per_m2": 9.0, "asymmetry": 0.11, "Vzz_axis": "towards a neighbouring Bi", "isotope": "209Bi", "quadrupole_coupling_size_MHz": 91.8, "highest_NQR_line_MHz": 15.3}, "Bi2": {"Vzz_1e21_V_per_m2": 14.4, "asymmetry": 0.16, "Vzz_axis": "towards a neighbouring Sb", "isotope": "209Bi", "quadrupole_coupling_size_MHz": 147, "highest_NQR_line_MHz": 24.5}, "Bi3": {"Vzz_1e21_V_per_m2": 6.2, "asymmetry": 0.29, "Vzz_axis": "towards a neighbouring Bi", "isotope": "209Bi", "quadrupole_coupling_size_MHz": 63.3, "highest_NQR_line_MHz": 10.5}, "Sb": {"Vzz_1e21_V_per_m2": 5.24, "asymmetry": 0.33, "isotope": "121Sb", "quadrupole_coupling_size_MHz": 68.8, "highest_NQR_line_MHz": 20.2}}}, "ground_state": {"method": "r²SCAN+rVV10", "program": "dft", "energy_above_hull_meV_per_atom": 13, "magnetic_order": "none"}, "notes_on_the_results": {"notes": ["The gradients are for atoms at rest. Vzz is the tensor's principal value of largest size. A coupling is the size of eQVzz/h, for the isotope's tabulated quadrupole moment Q (Stone, IAEA, INDC(NDS)-0833, 2021, and for Bi arXiv:2503.19488). A site's number counts its element's sites in the structure's order.", "By Löwdin's projections in the DFT code, Bi1's p orbital along the axis of Vzz holds 0.98 electrons, and the two across it 1.09 each on average; Bi2's p orbital along the axis of Vzz holds 0.97 electrons, and the two across it 1.11 each on average; Bi3's p orbital along the axis of Vzz holds 1.00 electrons, and the two across it 1.09 each on average. These counts move charge from anions to cations, so they compare only between sites with like neighbours, and to about 0.03 electron. In our tests an imbalance of under 0.2 electron followed the gradient poorly.", "The gradient at Pt1 and Pt2 is what is left of large parts that cancel.", "At Pt1, Pt2 and Sb, a coarser mesh of k-points may change the gradient by up to a quarter, or by 0.04 × 10²¹ V/m² where it is small.", "We haven't compared a gradient at Pt1 and Pt2 with measurement, so the known error doesn't cover it.", "The remaining notes are on the crystal's structure and ground state.", "Spin–orbit coupling takes the ground state's density of states at the Fermi level from 0.23 to 0.17 per eV per atom."]}, "run_times": {"this_property": ["r²SCAN+rVV10 single point with electric field gradients (12 atoms, 640 k-points): 74 s on 16 vCPUs (Intel Xeon).", "r²SCAN+rVV10 single point with electric field gradients on a coarser k-mesh as a check (12 atoms, 288 k-points): 96 s on 4 vCPUs (Intel Xeon).", "r²SCAN+rVV10 single point (12 atoms, 288 k-points): 47 s on 16 vCPUs (AMD EPYC).", "Together these used 39 vCPU-minutes."]}}